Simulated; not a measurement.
{"formula": "Ba4TiRu3O12", "space_group": "R-3m", "property": "refractive index and optical absorption", "method": {"name": "r²SCAN by independent particles, moved to HSE06's gap, without excitons, local fields, phonons or spin–orbit coupling", "program": "dft", "known_error": "We have no test on magnets, and in our tests on 54 other crystals with direct gaps over 1.2 eV, it missed the refractive index measured below the gap by 3% on average."}, "notes": ["The onsets share the error of HSE06's gap. In our one test on a magnet of a 4d or 5d metal HSE06's gap was about 2 eV wider than the measured one, and in 44 magnetic insulators of 3d metals it missed by 0.7 eV on average.", "Coordinates of k are in the reciprocal axes of the conventional cell.", "The remaining notes are on the crystal's structure and ground state.", "r²SCAN can choose the wrong magnetic order, or give one to a crystal that really has none."], "caution": "Some of these results are doubtful; see the notes after them.", "values": {"refractive_index_at_long_wavelengths": 2.96, "electronic_permittivity": 8.79, "refractive_index_at_589_nm": 2.61, "refractive_index_at_589_nm_by_polarisation": {"across c": 2.17, "along c": 3.32}, "birefringence_at_long_wavelengths": 1.162, "birefringence_at_589_nm": 1.157, "abbe_number": null, "onset_of_direct_absorption_at_1_per_μm_eV": 1.49, "onset_above_band_gap_eV": 0.15, "onset_of_direct_absorption_at_10_per_μm_eV": 1.58, "direct_absorption_at_589_nm_per_μm": 7.8, "efficiency_of_an_ideal_solar_cell_0.5_μm_thick_by_direct_absorption_percent": 28.2}, "structure": {"cell": {"a": 5.729, "c": 28.514}, "sites": [["Ba", "6c", 0, 0, 0.1262], ["Ba", "6c", 0, 0, 0.289], ["Ti", "3a", 0, 0, 0], ["Ru", "3b", 0, 0, 0.5], ["Ru", "6c", 0, 0, 0.4109], ["O", "18h", 0.1556, 0.8444, 0.4547], ["O", "18h", 0.1645, 0.8355, 0.0391]], "relaxed_in": "r²SCAN", "starting_structure": "a guess, made by putting other elements into another crystal's structure, and relaxing or resizing it with learned potentials"}, "ground_state": {"method": "r²SCAN", "program": "dft", "energy_above_hull_meV_per_atom": 3, "magnetic_order": "antiferromagnetic"}, "notes_on_the_results": {"notes": ["Every transition is moved up by 1.01 eV, which makes the least direct gap 1.45 eV, as in HSE06. The band gap in HSE06 is 1.34 eV, and without phonons nothing is absorbed between the two.", "The transition across r²SCAN's least direct gap, at a point near k = (0, 0.4, 0.2), is forbidden or nearly so: its Kane energy 2|p|²/m is under 0.01 eV. No transition at that point up to 3.0 eV higher has a mean Kane energy of 1 eV.", "The polarisations' onsets lie close together: their spread, from where one reaches 1 per μm to where all do, is 0.01 eV.", "Up to 8 eV, the mean ε₂, smoothed, has 6 peaks, of which the lowest in energy and the most prominent are 17 at 1.7 eV, 9.7 at 2.4 eV, 4.4 at 4.5 eV and 6.9 at 7.6 eV.", "Light of 589 nm lies above the direct gap, so the index there is the real part of a complex one, which we haven't tested and which can change fast with the wavelength. The mean index rises by 0.3849 from 656 to 486 nm, for an Abbe number of 4.2, which doesn't count, since the crystal absorbs at or near those wavelengths.", "Sunlight (AM1.5G) offers 35.1 mA/cm² above the band gap of 1.34 eV, of which a film 500 nm thick on a mirror, with no reflection at its front, absorbs 29.5 by direct transitions. With only the radiative loss of a perfect absorber with that gap, a film's efficiency would be 28.2%. That is as uncertain as the absorption near the edge.", "The shift exceeds the gap that it corrects, so the strength of the absorption near the edge is uncertain. Where that absorption is strong, the index is uncertain too, even at long wavelengths. In a magnet one shift for all transitions is crude, and those within an ion's own shell, which colour many such crystals, are missing.", "HSE06 can hold up moments and open a false gap in a compound of a 4d or 5d metal that is really a metal, as many ruthenates and molybdates are.", "The remaining notes are on the crystal's structure and ground state.", "Without a U, the gap in r²SCAN of a compound with moments on an open d shell can be several times too narrow.", "The ground state leaves out spin–orbit coupling, which is strong on Ru, and can change or remove the moments, and with them the order and any gap."]}, "run_times": {"this_property": ["HSE06 single point with band energies (20 atoms, 32 k-points, bands at 2 k-points, spin-polarised): 84 s on 16 vCPUs (AMD EPYC).", "r²SCAN single point with independent-particle optics, 2 runs (20 atoms, 196 k-points, spin-polarised): 50 s (1 k-point for the optics, 64 empty bands) and 17 min (99 empty bands) on 16 vCPUs (AMD EPYC).", "Together these used 5.3 vCPU-hours."]}}